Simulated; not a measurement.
{"material": "amorphous As₄₀Sb₁₅Te₄₅", "family": "chalcogenide glasses", "design": {"Ge": 0, "As": 40, "Sb": 15, "Si": 0, "Ga": 0, "chalcogens": {"Te": 100}}, "nominal_atomic_percent": {"As": 40, "Sb": 15, "Te": 45.0}, "method": "A learned potential (a NEP fitted to r²SCAN-D3) cooled 16 melts of about 400 atoms from 1400 K at 0.5 K/ps in LAMMPS. The melts were cooled under 0.1 GPa, which was then released. The densities and neighbours are the potential's, at 300 K, over the 16 that stayed amorphous. The mean coordination counts an atom's neighbours, which lie within 1.18 times the sum of the covalent radii. The neighbours are counted in the same way. The rest are means over small cells, which the potential quenched faster. r²SCAN-D3 in the DFT code relaxed the atoms without spin, in a cell whose volume the potential had set, and HSE06 was run on the result. A gap lies between a cell's highest filled and lowest empty levels at Γ. The gap without tail states leaves about four orbitals per hundred atoms out of each band. The formation energy is from the elements' crystals, with no correction. The quench is many orders of magnitude faster than any real melt's, and the glass has no hydrogen or pores, so a deposited film may be denser or lighter. This composition may crystallise or unmix when it is really melted. In tests r²SCAN-D3 lowered the potential's resting cells by 20 to 75 meV/atom, so the potential's structures are approximate. No glass with Sb and without Ge was compared with measurements. In such selenides this potential has given Sb four Se at 2.72 Å, where measured Ge–Ga–Sb–Se glasses have three at 2.58 Å, so this network may be its artefact.", "check_against_measurements": {"summary": "This method's density was compared with 44 bulk chalcogenide glasses. It was 5% low on average and 12% low at worst, and a change between any two was off by 4.4% (root mean square). Between like glasses of one series it did no better than keeping the volume of an atom constant. The error follows the composition, for a reason that is unchecked. Ge–As–Se glasses with at most 25% Ge and at least 60% Se were 6 to 10% too light and GeS₂ 12%, while selenides with 33 to 40% Ge were within 2%, glasses with Ga within about 3%, and tellurides 0 to 5% too light. The number density is the same quantity over the known mean mass, so it has the same errors. No deposited film was compared, and nor was any gap, formation energy or coordination number.", "properties": {"density": {"bar": "met", "least_change_taken_as_resolved": "13%"}, "number density": {"bar": "met", "least_change_taken_as_resolved": "13%"}}}, "density_g_per_cm3": {"mean": 5.534, "standard_error": 0.007}, "atoms_per_nm3": {"mean": 31.545, "standard_error": 0.042}, "mean_coordination": {"mean": 2.812, "standard_error": 0.011}, "formation_energy_ev_per_atom": {"mean": 0.077, "standard_error": 0.001}, "r2scan_gap_ev": {"mean": 0.521, "standard_error": 0.045}, "r2scan_gap_without_tail_states_ev": {"mean": 1.021, "standard_error": 0.035}, "hse06_gap_ev": {"mean": 0.747, "standard_error": 0.057}, "hse06_gap_without_tail_states_ev": {"mean": 1.321, "standard_error": 0.039}, "each_glass_density_g_per_cm3": [5.527, 5.51, 5.495, 5.576, 5.549, 5.54, 5.507, 5.568, 5.56, 5.527, 5.505, 5.481, 5.553, 5.562, 5.517, 5.568], "neighbours": {"As": {"As": {"number": 1.855, "distance_angstrom": 2.511}, "Sb": {"number": 0.207, "distance_angstrom": 2.766}, "Te": {"number": 1.022, "distance_angstrom": 2.693}}, "Sb": {"As": {"number": 0.553, "distance_angstrom": 2.766}, "Sb": {"number": 0.04, "distance_angstrom": 3.012}, "Te": {"number": 3.059, "distance_angstrom": 2.962}}, "Te": {"As": {"number": 0.909, "distance_angstrom": 2.693}, "Sb": {"number": 1.02, "distance_angstrom": 2.962}, "Te": {"number": 0.36, "distance_angstrom": 2.95}}}, "small_cells": {"asked": 6, "relaxed": 6, "with_hse06": 6, "whose_relaxation_ended_early": 0, "with_crystalline_order": 0}, "run_times": ["a learned potential's quench at 0.5 K/ps in LAMMPS, 4 melts to a run, 4 runs (400 atoms): 4,221 to 4,522 s each on 4 vCPUs (Intel Xeon).", "a learned potential's quench of 6 small cells in LAMMPS (80 atoms): 293 s on 4 vCPUs (AMD EPYC).", "r²SCAN-D3 relaxation, 6 runs (80 atoms): 220 to 438 s each on 16 vCPUs (AMD EPYC, Intel Xeon).", "r²SCAN-D3 single point, 6 runs (80 atoms): 10 to 31 s each on 16 vCPUs (AMD EPYC, Intel Xeon).", "HSE06 single point, 6 runs (80 atoms): 31 to 46 s each on 16 vCPUs (AMD EPYC, Intel Xeon)."]}